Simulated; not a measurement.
{"formula": "CaY3In2", "space_group": "Pmma", "property": "Bader charges", "method": {"name": "r²SCAN, with Bader's analysis of the density", "program": "our DFT code", "known_error": "In our tests on over 100 crystals, our DFT code's and VASP's mean charges of an element differed by 0.01 e in the median, and by about 0.3 e at most, in perchlorates, where our DFT code's match a calculation with all the electrons."}, "notes": ["Sites are numbered by element in the order of the structure's list, and are given only where an element's atoms differ by 0.05 e or more.", "A Bader charge is not an oxidation state: in a salt it's usually smaller, and in an alloy it also counts how the atoms share the space.", "Our own script averages the atoms' charges, and gives any maximum of the density on a bond between two like atoms of a non-metal or metalloid to those atoms.", "Electrons between the atoms, as in an electride, count as an atom's unless the density has a maximum there.", "The remaining notes are on the crystal's structure and ground state.", "r²SCAN can give a metal moments that are too large, or that the real one lacks, and can choose the wrong order."], "structure": {"cell": {"a": 6.824, "b": 5.386, "c": 9.388}, "sites": [["Ca", "2a", 0, 0, 0], ["Y", "2d", 0, 0.5, 0.5], ["Y", "2e", 0.25, 0, 0.3315], ["Y", "2f", 0.25, 0.5, 0.8324], ["In", "2e", 0.25, 0, 0.663], ["In", "2f", 0.25, 0.5, 0.1681]], "relaxed_in": "r²SCAN", "starting_structure": "a calculated one from the Alexandria database"}, "values": {"mean_charges_e": {"Ca": 1.21, "Y": 1.25, "In": -2.49}, "charges_of_unlike_sites_e": {"Y1": 1.15, "Y2": 1.3, "Y3": 1.32, "In1": -2.46, "In2": -2.52}, "mean_basin_volumes_Å3": {"Ca": 16.3, "Y": 20.8, "In": 46.8}}, "ground_state": {"method": "r²SCAN", "program": "our DFT code", "energy_above_hull_meV_per_atom": 0, "magnetic_order": "antiferromagnetic"}, "run_times": {"this_property": ["Our DFT code, r²SCAN single point with Bader charges (24 atoms, 144 k-points, spin-polarised): 2.5 min on 16 vCPUs (AMD EPYC)."]}}